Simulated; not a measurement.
{"defect": "a vacancy of Ga", "passivant": "2 H", "place": "3.2 Å into the Al₀.₂₅Ga₀.₇₅N from interface 1, the metal face, (0001), of Al₀.₂₅Ga₀.₇₅N under SiO₂", "stack": "SiO₂ on the polar faces of Al₀.₂₅Ga₀.₇₅N", "series": ["H at one Ga vacancy (at Ga118, a vacancy of Ga) in a stack of SiO₂ on the polar faces of Al₀.₂₅Ga₀.₇₅N, by the number of passivating atoms"], "model": "The clean cell has 266 atoms and is 11.5 × 11.5 Å in the plane. It repeats 12 Å of Al₀.₂₅Ga₀.₇₅N and 13 Å of amorphous SiO₂, with no vacuum. In the plane the Al₀.₂₅Ga₀.₇₅N has r²SCAN's lattice constant of GaN (a = 3.184 Å). About a quarter of each plane's cations are Al, at random, but its band edges are an ordered alloy's. The film is one small, fully bonded network of about 2.3 g/cm³, which stands in for the glass. Interface 1 has nine Ga–O and three Al–O bonds to the film. Interface 2 has seven N–Si and four N–Ga bonds to the film, with four Ga atoms in the film beside it. Both faces' bonding was chosen by counting electrons, to fill every bond and to offset the crystal's polarisation. The cell has one threefold Al atom and three threefold O atoms. The cell began with the bonds of a model of SiO₂ on the polar faces of GaN. That is one of 48 networks that were annealed by switching bonds under a model of springs, with six H atoms on chosen sorts of site. The learned potential PET-MAD relaxed the lowest, and r²SCAN chose among eight for a low energy, a clean gap, a small field in the channel and a usual density. The cell was aged until 47 anneals and pushes with PET-MAD proposed nothing that r²SCAN put 0.01 eV lower. r²SCAN then relaxed its atoms and its period. A real interface has many local structures, and this is only one.", "method": "Plane-wave PAW DFT in our DFT code, with waves that fade out about a cutoff of 510 eV and end at 561, the one k-point (¼, ¼, ¼) and 0.01 eV of Gaussian smearing. The meta-GGA r²SCAN and the screened hybrid HSE06 each relaxed all the atoms, at a fixed lattice. The learned potential PET-MAD, which knows no charge, relaxed 128 starts of the bare defect and 56 with the passivant, and proposed their forms. Rough neutral single points, and then the relaxed states' orbitals, suggested which charges could be stable with the Fermi level between about -0.2 and 4.0 eV on HSE06's scale below. No charge past ±4 was tried, nor past ±2 in a cell that differs from the clean one only by an O atom or an added H. r²SCAN relaxed the likeliest forms, and any that were built by rule, with the charge +4, +3, +2, +1, 0, −1, −2 or −3 when bare and +3, +2, +1, 0 or −1 with the passivant. In each charge that the bare defect or the passivated one held, it also relaxed any new form among the lowest two that another learned potential found from those forms and 32 or more distortions. For the bare and the passivated defect that search had two rounds, whose starts and forms are counted together, repeats included. The second had more and other distortions, and handed up to twice as many forms to r²SCAN. In the end, in the model of the images, one Gaussian and its dipole were replaced, unless that gave a lower energy, by three Gaussian charges of either sign, at the defect's centre and 4 Å above and below it, which add up to its own and are fitted to the far atoms' potential. The forms were then ranked again. HSE06 relaxed the lowest of them, and further starts. Each charge's lowest state was then solved again with a free spin and a search for lower electronic states. A charge counts only if it stays at the defect, and its periodic images are removed by this study's own solution of Komsa and Pasquarello's model for layered dielectrics. The single points are only of the charges that HSE06 holds. So small a cell can't show a shallow level. A layer's band edges are calculated apart, in the same functional on a k-mesh, and lined up by the potential at its inner atoms. They are the bulk material's, and lack a thin layer's confinement, though a monolayer's are those of the lone sheet. A crystal's have r²SCAN's shift from spin–orbit coupling, which nothing else has, and a glass's lie in the tails of its bands. No energy has vibrations or temperature.", "known_errors": "Against 10 measured activation energies of H₂'s reaction with dangling bonds and of the H's loss, with zero-point terms, HSE06 was 0.35 eV off on average (16% of their size). That missed our marks, but beat predicting no change between like cases. The others' mean misses were: HISS 0.36 eV (17%), r²SCAN 0.39 eV (18%). At the Si and Ge of a channel, its barriers counted from H₂ in the gas were on average 0.33 eV too low (21%), and its energies to free an H atom 0.48 eV too high (18%). Some of the measured barriers count from H₂ dissolved in the oxide, which could move that first error by 0.1 eV (6%) either way. Those are all in Si, SiGe, SiC or SiO₂, and no other material's, passivant's or step's energy was checked. r²SCAN's anharmonic X–H stretches were on average 2.6% from 12 measured ones, some of them on free surfaces. That failed our check, as it did no better between like cases than predicting no change. Against 10 measured levels of dangling bonds at Si and SiC under SiO₂, HSE06 was 0.58 eV off on average (28% of the gap). That failed our check, as it did no better between like cases than predicting no change. On Si its +1/0 levels were on average 0.31 eV too low (28%), and its 0/−1 levels 0.13 eV too high (12%). On SiC those of a C adatom over a second-layer C, which may not be the measured centre, were 2.01 eV too high (62%). On the hollow site, which was tried afterwards, its +1/0 level was 0.43 eV too low (13%), and its 0/−1 level 0.92 eV too high (28%). Against 46 measured levels of main-group defects in bulk crystals, placed in the middle of such stacks' channels, HSE06 gave a value for 43, and was 0.13 eV off on average (7% of the gap). That missed our marks, but beat predicting no change between like cases. Against 24 measured levels of transition metals placed likewise, HSE06 was 0.18 eV off on average (13% of the gap). That passed our check. Against 9 measured levels in insulators, which are less surely assigned, HSE06 gave a value for 7, and was 0.54 eV off on average (8% of the insulator's calculated gap), mostly too low. That missed our marks, but beat predicting no change between like cases. Against 36 measured valence offsets at insulators, HSE06 was 0.73 eV off on average (36% of their size), mostly too low. That missed our marks, but beat predicting no change between like cases. HSE06's isotropic hyperfine couplings were a median of 22% from 9 measured ones. That missed our marks, but beat predicting no change between like cases. This stack's HSE06 barrier for holes from Al₀.₂₅Ga₀.₇₅N into amorphous SiO₂, at its (0001) face, is 2.27 eV (70%) under one laboratory's measurement. A 4×4 k-mesh moved r²SCAN's formation energies of seven defects by up to 0.03 eV (about 1%) in a stack on Si that is 12 Å wide, and a Si vacancy's by 0.18 eV (about 5%) in one of 11 Å. The search for forms had one round unless the method says two, and it can miss a lower one, above all in a glass. After one round, a harder search put some charge over 0.1 eV lower in r²SCAN in 18 of 70 random defects, by 0.55 eV on average (19% of those formation energies) and up to 1.3. After two, a third round did so in 8 of 50 others, by 0.47 eV on average (23% of those formation energies) and up to 1.0. A state with fewer than two unpaired electrons had our DFT code's light search for lower electronic states, and its standard one lowered none of 180 such states. In 139 defects, VASP's r²SCAN levels on the same structures differed by 0.02 eV on average (0.8% of the first layer's HSE06 gap). In 73 cases drawn at random, a wider search from another seed found a passivated form over 0.1 eV lower in r²SCAN for 21, by up to 3.44 eV (74% of its binding energy). In 69 cases, VASP's r²SCAN binding energy on the same structures differed by 0.03 eV on average (0.5%).", "notes": ["The lone interstitial: In HSE06's charge +1 it brings the new bonds N14–Ga59, Al30–O166 and N74–H267. In HSE06's charge −1 it brings the new bonds Al53–H267, Al56–H267 and Ga58–H267.", "Bare: HSE06's charge +1 has opposed spins, and is a broken-symmetry state.", "With the passivant: HSE06's charge +1 has opposed spins, and is a broken-symmetry state."], "conventions": "Edges, levels and orbitals count from each functional's own valence edge of Al₀.₂₅Ga₀.₇₅N, where that layer comes nearest to the bare defect, though a lone interstitial inside that layer counts from the edge at its own place. A built-in field makes that edge vary with depth, which moves any energy that changes the charge. A binding energy is what it takes to remove the passivant, and a reaction energy is negative where passivation gives energy off. An energy at an edge or at mid-gap has the Fermi level there in Al₀.₂₅Ga₀.₇₅N, and each defect in its lowest held charge. Atoms keep their numbers in the clean stack, added ones follow those, and z runs across the layers. Each near atom is at its periodic image nearest the defect, so a bond may cross the cell's edge. An IAO charge is an atom's charge in our DFT code's intrinsic atomic orbitals.", "band_edges_eV": {"HSE06": {"Al₀.₂₅Ga₀.₇₅N": {"valence": 0.0, "conduction": 3.72}, "amorphous SiO₂": {"valence": -0.94, "conduction": 6.53}}, "HISS": {"Al₀.₂₅Ga₀.₇₅N": {"valence": 0.0, "conduction": 4.6}, "amorphous SiO₂": {"valence": -1.21, "conduction": 7.33}}, "TASK": {"Al₀.₂₅Ga₀.₇₅N": {"valence": 0.0, "conduction": 3.68}, "amorphous SiO₂": {"valence": -0.84, "conduction": 7.66}}, "r²SCAN": {"Al₀.₂₅Ga₀.₇₅N": {"valence": 0.0, "conduction": 2.9}, "amorphous SiO₂": {"valence": -0.69, "conduction": 5.67}}, "G₀W₀ from HSE06, in the bulk crystal, on HSE06's scale, with no like correction to the defect's levels": {"known_error": "G₀W₀'s edges aren't shown to be better than the hybrids'. It has no vertex terms or vibrations, its gap of Si is 1.41 eV, or 26% over the 1.12 measured at room temperature, and a start from r²SCAN made seven crystals' gaps 6 to 15% narrower.", "Al₀.₂₅Ga₀.₇₅N": {"valence": -0.83, "conduction": 3.65}}}, "binding_energy_eV": {"against 2 free H atoms": {"with both in charge +1": {"HSE06": 9.49, "HISS": 9.53, "r²SCAN": 9.4}, "with both in charge 0": {"HSE06": 9.62, "HISS": 9.7, "r²SCAN": 9.42}, "with both in charge −1": {"HSE06": 9.68, "HISS": 9.78, "r²SCAN": 9.52}, "at the valence edge": {"HSE06": 9.49, "HISS": 9.53, "r²SCAN": 9.4}, "at mid-gap": {"HSE06": 9.68, "HISS": 9.78, "r²SCAN": 9.52}, "at the conduction edge": {"HSE06": 7.5, "HISS": 6.78, "r²SCAN": 7.91}}, "against 2 separate atoms of interstitial H, as found at one place 4.8 Å into the Al₀.₂₅Ga₀.₇₅N": {"at the valence edge, where HSE06 gives that the charge +1": {"HSE06": 2.8, "r²SCAN": 3.79}, "at mid-gap, where HSE06 gives that the charge +1": {"HSE06": 6.7, "r²SCAN": 6.81}, "at the conduction edge, where HSE06 gives that the charge −1": {"HSE06": 5.17, "r²SCAN": 5.89}}}, "reaction_energy_at_mid-gap_eV": {"exchanging atoms with H₂ molecules": {"HSE06": -5.15, "HISS": -5.25, "r²SCAN": -4.85}}, "effect on the gap of Al₀.₂₅Ga₀.₇₅N": {"bare, it has a deep level in the gap; with the passivant, it has a deep level in the gap": ["HSE06", "HISS", "TASK", "r²SCAN"]}, "lowest_held_charges_as_the_Fermi_level_rises_through_that_gap": {"bare": {"HSE06": ["+1", "0", "−1", "−2", "−3"], "HISS": ["+1", "0", "−1", "−2", "−3"], "TASK": ["+1", "0", "−1", "−2", "−3"], "r²SCAN": ["+1", "0", "−1", "−2", "−3"]}, "passivated": {"HSE06": ["+1", "0", "−1"], "HISS": ["+1", "0", "−1"], "TASK": ["+1", "0", "−1"], "r²SCAN": ["+1", "0", "−1"]}}, "charge_transition_levels_eV": {"bare": {"+1/0": {"HSE06": 0.89, "HISS": 1.42, "TASK": 0.28, "r²SCAN": 0.27}, "0/−1": {"HSE06": 1.59, "HISS": 2.04, "TASK": 1.03, "r²SCAN": 1.12}, "−1/−2": {"HSE06": 2.16, "HISS": 2.56, "TASK": 1.7, "r²SCAN": 1.68}, "−2/−3": {"HSE06": 3.09, "HISS": 3.65, "TASK": 2.53, "r²SCAN": 2.51}}, "passivated": {"+1/0": {"HSE06": 0.77, "HISS": 1.25, "TASK": 0.2, "r²SCAN": 0.25}, "0/−1": {"HSE06": 1.53, "HISS": 1.97, "TASK": 1.04, "r²SCAN": 1.01}}}, "agreement_of_the_functionals": {"spread_of_the_binding_energy_at_mid-gap": "0.26 eV, or 3% of HSE06's binding energy", "all_give_the_reaction_with_the_elements_one_sign": true}, "bare_at_mid-gap_in_HSE06": [{"charge": "−1", "net_spin_moment_mu_B": 2, "atoms": [{"atom": "N133", "bonds_angstrom": {"Ga147": 1.941, "Ga146": 1.954, "Ga149": 1.961}, "bond_angles_degrees": [115.2, 117.3, 119.9], "iao_charge": -0.57, "iao_charge_in_the_clean_stack": -0.86}, {"atom": "N102", "bonds_angstrom": {"Al116": 1.889, "Ga119": 1.928, "Ga87": 1.945}, "bond_angles_degrees": [109.9, 119.6, 119.8], "iao_charge": -0.63, "iao_charge_in_the_clean_stack": -0.91}, {"atom": "N101", "bonds_angstrom": {"Al113": 1.808, "Ga86": 1.866, "Ga115": 1.868}, "bond_angles_degrees": [108.0, 115.9, 116.7], "iao_charge": -0.97, "iao_charge_in_the_clean_stack": -0.91}, {"atom": "N104", "bonds_angstrom": {"Ga108": 1.844, "Ga120": 1.845, "Ga89": 1.858}, "bond_angles_degrees": [108.4, 114.4, 115.5], "iao_charge": -0.91, "iao_charge_in_the_clean_stack": -0.85}], "distances_across_the_defect_angstrom": {"N102–N101": 3.5, "N101–N104": 3.5, "N133–N101": 3.56, "N102–N104": 3.57, "N133–N104": 3.61, "N133–N102": 3.7}, "largest_move_of_a_host_atom_angstrom": {"within 5 Å": 0.35, "beyond": 0.1}, "hirshfeld_spins": {"N133": 0.79, "N102": 0.74}, "hyperfine_couplings_MHz": [{"atom": "N133", "isotope": "N-14", "isotropic": 17.9, "principal_values": [-2.3, -2.2, 58.2]}, {"atom": "N102", "isotope": "N-14", "isotropic": 17.2, "principal_values": [-2.2, -1.8, 55.5]}, {"atom": "Ga147", "isotope": "Ga-69", "isotropic": -51.2, "principal_values": [-53.6, -52.4, -47.8]}, {"atom": "N101", "isotope": "N-14", "isotropic": 3.7, "principal_values": [2.0, 2.2, 6.9]}], "localised_orbitals": [{"eV": 0.75, "spin": "down", "filling": 1.0, "share_on_the_near_atoms": 0.74, "largest_shares": {"N104": 0.34, "N101": 0.22}}, {"eV": 0.77, "spin": "up", "filling": 1.0, "share_on_the_near_atoms": 0.73, "largest_shares": {"N104": 0.32, "N101": 0.27}}, {"eV": 1.1, "spin": "up", "filling": 1.0, "share_on_the_near_atoms": 0.79, "largest_shares": {"N101": 0.36, "N104": 0.31}}, {"eV": 1.29, "spin": "down", "filling": 1.0, "share_on_the_near_atoms": 0.8, "largest_shares": {"N101": 0.4, "N104": 0.28}}, {"eV": 2.63, "spin": "down", "filling": 0.0, "share_on_the_near_atoms": 0.83, "largest_shares": {"N102": 0.61}}, {"eV": 3.25, "spin": "down", "filling": 0.0, "share_on_the_near_atoms": 0.84, "largest_shares": {"N133": 0.67}}], "included_correction_for_periodic_images_eV": 0.11}], "passivated_in_HSE06": [{"charge": "+1", "net_spin_moment_mu_B": 0, "atoms": [{"atom": "H267", "bonds_angstrom": {"N101": 1.017}, "iao_charge": 0.28}, {"atom": "H268", "bonds_angstrom": {"N104": 1.015}, "iao_charge": 0.28}, {"atom": "N133", "bonds_angstrom": {"Ga147": 1.962, "Ga146": 1.976, "Ga149": 1.978}, "bond_angles_degrees": [114.4, 115.8, 118.6], "iao_charge": -0.6, "iao_charge_in_the_clean_stack": -0.86}, {"atom": "N102", "bonds_angstrom": {"Al116": 1.908, "Ga119": 1.948, "Ga87": 1.974}, "bond_angles_degrees": [109.7, 118.4, 119.3], "iao_charge": -0.64, "iao_charge_in_the_clean_stack": -0.91}, {"atom": "N101", "bonds_angstrom": {"H267": 1.017, "Al113": 1.912, "Ga115": 1.972, "Ga86": 1.975}, "bond_angles_degrees": [105.7, 106.9, 107.0, 107.1, 114.8, 114.8], "iao_charge": -0.87, "iao_charge_in_the_clean_stack": -0.91}, {"atom": "N104", "bonds_angstrom": {"H268": 1.015, "Ga108": 1.938, "Ga120": 1.957, "Ga89": 1.964}, "bond_angles_degrees": [104.3, 107.0, 108.3, 108.5, 114.0, 114.5], "iao_charge": -0.82, "iao_charge_in_the_clean_stack": -0.85}], "distances_across_the_defect_angstrom": {"N102–N101": 3.46, "N101–N104": 3.47, "N133–N101": 3.5, "N102–N104": 3.55, "N133–N104": 3.55, "N133–N102": 3.63}, "new_bonds_angstrom": {"N101–H267": 1.02, "N104–H268": 1.02}, "largest_move_of_a_host_atom_angstrom": {"within 5 Å": 0.3, "beyond": 0.06}, "hirshfeld_spins": {"N133": 0.76, "N102": -0.74}, "localised_orbitals": [{"eV": 1.47, "spin": "up", "filling": 0.0, "share_on_the_near_atoms": 0.81, "largest_shares": {"N102": 0.66}}, {"eV": 1.95, "spin": "down", "filling": 0.0, "share_on_the_near_atoms": 0.83, "largest_shares": {"N133": 0.66}}], "included_correction_for_periodic_images_eV": 0.13}, {"charge": "0", "net_spin_moment_mu_B": 1, "atoms": [{"atom": "H267", "bonds_angstrom": {"N101": 1.021}, "iao_charge": 0.29}, {"atom": "H268", "bonds_angstrom": {"N102": 1.021}, "iao_charge": 0.29}, {"atom": "N133", "bonds_angstrom": {"Ga147": 1.956, "Ga146": 1.965, "Ga149": 1.97}, "bond_angles_degrees": [114.7, 116.6, 119.7], "iao_charge": -0.59, "iao_charge_in_the_clean_stack": -0.86}, {"atom": "N102", "bonds_angstrom": {"H268": 1.021, "Al116": 1.91, "Ga119": 1.955, "Ga87": 1.98}, "bond_angles_degrees": [99.9, 103.2, 107.0, 114.7, 114.9, 115.4], "iao_charge": -0.87, "iao_charge_in_the_clean_stack": -0.91}, {"atom": "N101", "bonds_angstrom": {"H267": 1.021, "Al113": 1.908, "Ga115": 1.964, "Ga86": 1.967}, "bond_angles_degrees": [100.4, 103.7, 107.8, 114.2, 114.3, 114.9], "iao_charge": -0.87, "iao_charge_in_the_clean_stack": -0.91}, {"atom": "N104", "bonds_angstrom": {"Ga108": 1.867, "Ga120": 1.88, "Ga89": 1.885}, "bond_angles_degrees": [106.3, 111.6, 111.9], "iao_charge": -0.93, "iao_charge_in_the_clean_stack": -0.85}], "distances_across_the_defect_angstrom": {"N102–N104": 3.34, "N102–N101": 3.35, "N101–N104": 3.35, "N133–N104": 3.52, "N133–N101": 3.53, "N133–N102": 3.55}, "new_bonds_angstrom": {"N101–H267": 1.02, "N102–H268": 1.02}, "largest_move_of_a_host_atom_angstrom": {"within 5 Å": 0.33, "beyond": 0.06}, "hirshfeld_spins": {"N133": 0.77}, "hyperfine_couplings_MHz": [{"atom": "Ga149", "isotope": "Ga-69", "isotropic": -149.8, "principal_values": [-154.2, -153.7, -141.3]}, {"atom": "N133", "isotope": "N-14", "isotropic": 32.7, "principal_values": [-6.9, -6.8, 111.8]}, {"atom": "Ga147", "isotope": "Ga-69", "isotropic": -94.7, "principal_values": [-98.7, -96.1, -89.2]}, {"atom": "Ga146", "isotope": "Ga-69", "isotropic": -92.7, "principal_values": [-96.5, -92.9, -88.8]}], "localised_orbitals": [{"eV": 0.17, "spin": "up", "filling": 1.0, "share_on_the_near_atoms": 0.69, "largest_shares": {"N104": 0.52}}, {"eV": 0.19, "spin": "down", "filling": 1.0, "share_on_the_near_atoms": 0.72, "largest_shares": {"N104": 0.54}}, {"eV": 2.56, "spin": "down", "filling": 0.0, "share_on_the_near_atoms": 0.82, "largest_shares": {"N133": 0.68}}], "included_correction_for_periodic_images_eV": 0.0}, {"charge": "−1", "net_spin_moment_mu_B": 0, "atoms": [{"atom": "H267", "bonds_angstrom": {"N133": 1.022}, "iao_charge": 0.29}, {"atom": "H268", "bonds_angstrom": {"N101": 1.024}, "iao_charge": 0.31}, {"atom": "N133", "bonds_angstrom": {"H267": 1.022, "Ga147": 1.958, "Ga146": 1.966, "Ga149": 1.98}, "bond_angles_degrees": [102.2, 103.5, 110.1, 110.3, 113.5, 116.1], "iao_charge": -0.82, "iao_charge_in_the_clean_stack": -0.86}, {"atom": "N102", "bonds_angstrom": {"Al116": 1.817, "Ga119": 1.868, "Ga87": 1.881}, "bond_angles_degrees": [106.6, 115.4, 116.0], "iao_charge": -1.0, "iao_charge_in_the_clean_stack": -0.91}, {"atom": "N101", "bonds_angstrom": {"H268": 1.024, "Al113": 1.904, "Ga86": 1.955, "Ga115": 1.956}, "bond_angles_degrees": [99.5, 108.1, 108.4, 110.0, 114.5, 115.1], "iao_charge": -0.87, "iao_charge_in_the_clean_stack": -0.91}, {"atom": "N104", "bonds_angstrom": {"Ga108": 1.849, "Ga120": 1.86, "Ga89": 1.867}, "bond_angles_degrees": [108.6, 111.7, 114.2], "iao_charge": -0.93, "iao_charge_in_the_clean_stack": -0.85}, {"atom": "Ga142", "bonds_angstrom": {"N135": 1.893, "N126": 1.905, "N121": 1.906}, "bond_angles_degrees": [113.5, 114.2, 117.7], "iao_charge": 0.99, "iao_charge_in_the_clean_stack": 0.99}, {"atom": "O154", "bonds_angstrom": {"Si178": 1.641, "Al144": 1.836}, "bond_angles_degrees": [132.7], "iao_charge": -0.91, "iao_charge_in_the_clean_stack": -0.86}], "distances_across_the_defect_angstrom": {"N102–N101": 3.33, "N101–N104": 3.38, "N133–N102": 3.4, "N133–N101": 3.41, "N133–N104": 3.41, "N102–N104": 3.42}, "new_bonds_angstrom": {"N101–H268": 1.02, "N133–H267": 1.02}, "broken_bonds_angstrom": {"Ga142–O154": 2.61}, "largest_move_of_a_host_atom_angstrom": {"within 5 Å": 0.22, "beyond": 0.25}, "localised_orbitals": [{"eV": 0.59, "spin": "both", "filling": 1.0, "share_on_the_near_atoms": 0.72, "largest_shares": {"N104": 0.34, "N102": 0.2}}, {"eV": 1.06, "spin": "both", "filling": 1.0, "share_on_the_near_atoms": 0.78, "largest_shares": {"N102": 0.39, "N104": 0.24}}], "included_correction_for_periodic_images_eV": 0.14, "near_atoms_angstrom": {"H268": [-0.02, -0.85, -0.22], "H267": [0.28, 0.19, 1.31], "N101": [-0.29, -1.81, -0.45], "N102": [-1.26, 1.38, -0.43], "N104": [2.07, 0.61, -0.51], "N133": [0.25, 0.09, 2.33], "Ga87": [-1.12, 1.34, -2.31], "Ga86": [-0.21, -1.7, -2.4], "Al113": [-2.0, -2.21, 0.27], "Al116": [-2.86, 0.86, 0.26], "N73": [0.22, 0.08, -3.03], "Ga119": [-0.66, 3.06, 0.11], "Ga89": [2.0, 0.58, -2.37], "Ga115": [1.14, -3.0, 0.14], "Ga146": [-0.13, -1.77, 2.82], "Ga108": [3.27, -0.67, 0.06], "Ga147": [-1.11, 1.41, 2.82], "Ga120": [2.42, 2.32, 0.14], "Ga149": [2.08, 0.59, 2.89], "N134": [-0.62, 3.14, 2.04], "N105": [1.12, 3.62, -0.5], "N130": [1.14, -3.05, 2.06], "N135": [2.47, 2.41, 2.15], "Al144": [-4.35, 2.16, 2.82], "Ga142": [4.27, 2.89, 2.49], "N126": [5.52, 1.54, 1.99], "N121": [4.69, 4.7, 2.07], "O154": [-5.38, 2.45, 4.31], "Si178": [-5.16, 2.1, 5.9]}}], "hydrogen's_vibrations_in_r²SCAN": {"charge": "−1", "stretches_with_only_that_bond's_atoms_moving_per_cm": [{"bond": "N101–H268", "length_angstrom": 1.026, "with_H": {"harmonic": 3337, "anharmonic_fundamental": 3166}, "with_D": {"harmonic": 2438, "anharmonic_fundamental": 2347}}], "harmonic_modes_of_its_H_with_all_other_atoms_held_per_cm": [853, 952, 981, 1104, 3225, 3260], "their_zero_point_energy_eV": {"H": 0.643, "D": 0.455}}, "higher_forms_with_the_passivant": {"charge +1": {"HSE06": [{"eV_higher": 0.01, "net_spin_moment_mu_B": 2, "new_bonds_angstrom": {"N101–H267": 1.02, "N104–H268": 1.02}}], "r²SCAN": [{"eV_higher": 0.01, "net_spin_moment_mu_B": 2, "new_bonds_angstrom": {"N101–H267": 1.02, "N104–H268": 1.02}}, {"eV_higher": 0.06, "net_spin_moment_mu_B": 2, "new_bonds_angstrom": {"N101–H267": 1.02, "N102–H268": 1.02}}, {"eV_higher": 0.46, "net_spin_moment_mu_B": 2, "new_bonds_angstrom": {"N102–H267": 1.02, "N133–H268": 1.03}}, {"eV_higher": 0.79, "net_spin_moment_mu_B": 0, "new_bonds_angstrom": {"N102–H268": 1.02, "N133–H267": 1.02}}, {"eV_higher": 2.28, "net_spin_moment_mu_B": 0, "new_bonds_angstrom": {"N102–H268": 1.03, "N123–H267": 1.02, "Ga149–O241": 2.08}, "broken_bonds_angstrom": {"N123–Ga149": 3.27}}, {"eV_higher": 2.67, "net_spin_moment_mu_B": 2, "new_bonds_angstrom": {"N73–H268": 1.03, "N133–H267": 1.02}}]}, "charge 0": {"HSE06": [{"eV_higher": 0.06, "net_spin_moment_mu_B": 1, "new_bonds_angstrom": {"N101–H268": 1.02, "N133–H267": 1.02}}], "r²SCAN": [{"eV_higher": 0.04, "net_spin_moment_mu_B": 1, "new_bonds_angstrom": {"N102–H267": 1.02, "N104–H268": 1.02}}, {"eV_higher": 0.07, "net_spin_moment_mu_B": 1, "new_bonds_angstrom": {"N104–H268": 1.02, "N133–H267": 1.02}}, {"eV_higher": 0.46, "net_spin_moment_mu_B": 1, "new_bonds_angstrom": {"N101–H267": 1.03, "N133–H268": 1.03}}, {"eV_higher": 1.86, "net_spin_moment_mu_B": 1, "new_bonds_angstrom": {"N102–H268": 1.03, "N123–H267": 1.02, "Ga149–O241": 2.1}, "broken_bonds_angstrom": {"N123–Ga149": 3.24}}, {"eV_higher": 2.54, "net_spin_moment_mu_B": 1, "new_bonds_angstrom": {"N73–H268": 1.05, "N133–H267": 1.03}}]}, "charge −1": {"r²SCAN": [{"eV_higher": 0.07, "net_spin_moment_mu_B": 0, "new_bonds_angstrom": {"N104–H267": 1.03, "N133–H268": 1.02}}, {"eV_higher": 0.35, "net_spin_moment_mu_B": 0, "new_bonds_angstrom": {"N101–H268": 1.03, "N102–H267": 1.03}}, {"eV_higher": 2.0, "net_spin_moment_mu_B": 0, "new_bonds_angstrom": {"N102–H268": 1.03, "N123–H267": 1.02, "Ga149–O241": 2.1}, "broken_bonds_angstrom": {"N123–Ga149": 3.27, "Ga150–O243": 2.77}}, {"eV_higher": 2.64, "net_spin_moment_mu_B": 0, "new_bonds_angstrom": {"N73–H268": 1.05, "N133–H267": 1.03}}]}}, "charges_tried_and_not_held_with_the_passivant": {"r²SCAN": {"+3": "a hole lay in the stack's own filled states, wholly or in part"}}, "run_times": ["r²SCAN relaxation in our DFT code, 49 runs (265 to 267 atoms): 43 to 1,162 s each on 16 vCPUs (AMD EPYC, AMD EPYC 9755, Intel Xeon, Intel Xeon 6975P-C).", "search of the defect's forms with the learned potential PET-MAD, 6 runs (265 to 267 atoms): 189 to 595 s each on 16 vCPUs (AMD EPYC, Intel Xeon).", "r²SCAN single point with a search for lower states in our DFT code, 6 runs (266 to 267 atoms): 136 to 438 s each on 16 vCPUs (AMD EPYC, Intel Xeon).", "r²SCAN rough single points on the proposed forms in our DFT code, 15 runs (265 to 267 atoms): 56 to 290 s each on 16 vCPUs (AMD EPYC, AMD EPYC 9755, AMD EPYC 9R45, Intel Xeon, Intel Xeon 6975P-C).", "r²SCAN relaxation in our DFT code, 75 runs (265 to 267 atoms): 11 to 53 s each on one H100.", "relaxations with a learned potential, and not DFT, 22 runs (265 to 267 atoms): 4 to 17 s each on one shared H100.", "r²SCAN single point with a search for lower states in our DFT code, 8 runs (265 to 267 atoms): 12 to 42 s each on one H100.", "HSE06 relaxation in our DFT code, 13 runs (265 to 267 atoms): 22 to 44 s each on one H100.", "HSE06 single point with a search for lower states in our DFT code (266 atoms): 35 s on one H200.", "HSE06 single point with a search for lower states in our DFT code, 8 runs (265 to 267 atoms): 38 to 98 s each on one H100.", "HISS single point with a search for lower states in our DFT code, 9 runs (265 to 267 atoms): 54 to 150 s each on one H100.", "TASK single point with a search for lower states in our DFT code, 8 runs (265 to 267 atoms): 13 to 30 s each on one H100.", "TASK single point with a search for lower states in our DFT code (266 atoms): 122 s on 16 vCPUs (AMD EPYC).", "r²SCAN displacements of hydrogen in our DFT code (267 atoms): 905 s on 16 vCPUs (Intel Xeon 6975P-C).", "HSE06 relaxation in our DFT code, 4 runs (267 atoms): 410 to 878 s each on 16 vCPUs (AMD EPYC, Intel Xeon).", "HSE06 relaxation in our DFT code, 2 runs (267 atoms): 475 to 839 s each on 32 vCPUs (Intel Xeon).", "HSE06 single point with a search for lower states in our DFT code, 3 runs (267 atoms): 750 to 1,305 s each on 32 vCPUs (AMD EPYC, Intel Xeon)."]}